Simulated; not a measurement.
{"formula": "Sr2Mn2O5", "space_group": "Pbam", "property": "lattice thermal conductivity", "of": {"temperature_K": 300}, "method": {"name": "the phonons' Boltzmann equation with three-phonon, four-phonon and isotope scattering but none by spins, and wave-like tunnelling between branches, on forces from r²SCAN+U", "program": "The DFT code, phono3py 4.13 and FourPhonon 1.3, with our own scripts for the force constants", "known_error": "In our test of r²SCAN near 300 K on 44 crystals that are bonded in three dimensions, it lay typically 13% above single crystals' measured values and 50% above polycrystals', and one in ten was off by a factor of 2. None of those was a metal or a magnet, or held hydrogen."}, "notes": ["The conductivity is a mean over directions, for the perfect lattice as it is at 0 K, whether or not that survives to this temperature.", "The force constants were fitted to the forces in 40 randomly displaced supercells, with Born charges found by perturbation theory with PBEsol+U, on the crystal as relaxed in that, with a U of 3.9 eV on Mn.", "The forces are those of the antiferromagnetic state that was calculated, at 0 K. Heat that the spins carry is left out, and so is their scattering of phonons. That scattering would lower the lattice's part, above all where the spins are disordered. In our test at 300 K, MnF₂, MnO and MnTe, and NiO and Fe₂O₃ with a U, came out at 0.7 to 1.4 times their measured conductivities, but Cr₂O₃ at 3.4 times.", "The strongest bonds set the cubic forces' share, which says little of a loosely held atom.", "The carriers' medians are weighted by the heat that each mode carries, and that of the free path needn't be the product of the other two. These medians follow whichever modes still carry the heat, so more scattering can raise them.", "Branches are counted from the lowest at each wavevector.", "The phonons' mesh has 385 wavevectors, and a listed mode's share of the heat is that of all its equivalent wavevectors together. The modes nearest Γ also stand for the longer waves that the mesh misses, so their shares, and those of the lowest frequencies, depend on the mesh.", "Tunnelling between branches is in the conductivity, and is left out of the shares of the heat and of the medians.", "The grains' walls are taken to scatter every phonon. The values by axis within one grain have the bulk crystal's tunnelling.", "The heat capacity and the diffusivity too are the vibrations' alone.", "Wavevectors q are in the reciprocal axes of the conventional cell.", "The remaining notes are on the crystal's structure and ground state.", "In our tests on oxides, the gap in r²SCAN with a U missed measured ones by 0.5 eV on average, and was about as often too wide as too narrow.", "r²SCAN+U can choose the wrong magnetic order, or give one to a crystal that really has none."], "values": {"conductivity_W_per_m_K": 5.0, "conductivity_by_axis_W_per_m_K": {"a": 4.5, "b": 4.2, "c": 6.4}, "isotopically_pure_conductivity_W_per_m_K": 5.1, "conductivity_in_100_nm_grains_W_per_m_K": 3.9, "conductivity_by_axis_within_one_100_nm_grain_W_per_m_K": {"a": 3.5, "b": 3.0, "c": 5.1}, "frequency_below_which_heat_is_carried_in_100_nm_grains_cm-1": {"50%": 97, "90%": 284}, "percent_of_heat_by_the_lowest_three_branches_in_100_nm_grains": 48, "lattice_thermal_diffusivity_mm2_per_s": 1.9, "isochoric_heat_capacity_MJ_per_m3_K": 2.67, "heat_carriers": {"median_free_path_nm": 20, "median_speed_km_per_s": 3.4, "median_lifetime_ps": 5.8, "percent_of_heat_capacity_that_carries_half_the_heat": 1.1}, "frequency_below_which_heat_is_carried_cm-1": {"50%": 77, "90%": 258}, "percent_of_heat_by_frequency_cm-1": {"0 to 50": 24, "50 to 100": 38, "100 to 150": 11, "150 to 200": 7, "200 to 250": 7, "250 to 300": 6, "300 to 350": 2, "over 350": 5}, "percent_of_heat_by_branch": {"1": 20, "2": 20, "3": 18, "4": 4, "5": 5, "6": 2, "7 to 54": 31}, "modes_that_carry_the_most_heat": [{"branch": 3, "at": "q = (0, 0, 1/11)", "equivalent_wavevectors": 2, "frequency_cm-1": 57, "speed_km_per_s": 6.7, "lifetime_ps": 17, "percent_of_heat": 3.1}, {"branch": 3, "at": "q = (0, 1/5, 1/11)", "equivalent_wavevectors": 4, "frequency_cm-1": 68, "speed_km_per_s": 6.2, "lifetime_ps": 12, "percent_of_heat": 3.0}, {"branch": 3, "at": "q = (0, 1/5, 0)", "equivalent_wavevectors": 2, "frequency_cm-1": 37, "speed_km_per_s": 5.7, "lifetime_ps": 27, "percent_of_heat": 2.5}, {"branch": 1, "at": "q = (0, 1/5, 0)", "equivalent_wavevectors": 2, "frequency_cm-1": 24, "speed_km_per_s": 3.9, "lifetime_ps": 52, "percent_of_heat": 2.2}, {"branch": 1, "at": "q = (1/7, 0, 0)", "equivalent_wavevectors": 2, "frequency_cm-1": 34, "speed_km_per_s": 3.9, "lifetime_ps": 33, "percent_of_heat": 2.2}, {"branch": 2, "at": "q = (0, 1/5, 0)", "equivalent_wavevectors": 2, "frequency_cm-1": 24, "speed_km_per_s": 3.8, "lifetime_ps": 51, "percent_of_heat": 2.1}, {"branch": 1, "at": "q = (0, 0, 1/11)", "equivalent_wavevectors": 2, "frequency_cm-1": 31, "speed_km_per_s": 3.8, "lifetime_ps": 34, "percent_of_heat": 2.0}, {"branch": 3, "at": "q = (1/7, 1/5, 0)", "equivalent_wavevectors": 4, "frequency_cm-1": 65, "speed_km_per_s": 5.6, "lifetime_ps": 9.3, "percent_of_heat": 2.0}], "heat_capacity_weighted_anharmonic_linewidth_percent_of_frequency": 2.1, "cubic_forces_at_classical_thermal_displacements_percent_of_harmonic": 16, "four_phonon_percent_of_heat_carrying_phonons_scattering": 7, "tunnelling_percent_of_conductivity": 9}, "structure": {"cell": {"a": 5.519, "b": 10.772, "c": 3.815}, "sites": [["Sr", "4g", 0.2106, 0.1358, 0], ["Mn", "4h", 0.237, 0.3792, 0.5], ["O", "2b", 0, 0, 0.5], ["O", "4g", 0.2112, 0.3961, 0], ["O", "4h", 0.0318, 0.7275, 0.5]], "relaxed_in": "r²SCAN+U (U = 1.7 eV on Mn)", "starting_structure": "a measured one from the Crystallography Open Database"}, "ground_state": {"method": "r²SCAN+U", "program": "dft", "energy_above_hull_meV_per_atom": 0, "magnetic_order": "antiferromagnetic"}, "notes_on_the_results": {"notes": ["The conductivity would be 8% higher without four-phonon scattering, and unchanged in the relaxation-time approximation.", "Our own correction for the longest sound waves, which phono3py's mesh samples poorly, gives 13% of the conductivity.", "Tunnelling isn't calculated again for the mean values without four-phonon scattering, with one isotope of each element and in grains, but is held at 0.43 W/(m K).", "By the fitted force constants, the lowest optical mode at Γ is 86 cm⁻¹, moving the atoms mostly along a, with 77% of its kinetic energy on Sr and 16% on Mn; and the lowest mode of the waves that double the cell, at q = (0, 1/2, 0), is 56 cm⁻¹, moving the atoms mostly along a, with 58% of its kinetic energy on Sr, 26% on Mn and 16% on O.", "A separate calculation of its harmonic spectrum, by frozen waves, found no imaginary mode at its own wavevectors."]}, "run_times": {"this_property": ["Drawing of randomly displaced supercells: 2 s on 4 vCPUs (Intel Xeon).", "r²SCAN+U single point, 44 runs (spin-polarised): from 55 s (144 atoms, 4 k-points) to 6.2 min (180 atoms, 9 k-points) on 16 vCPUs, summing to 1.8 h.", "PBEsol+U single point, 2 runs (36 atoms, 24 k-points, spin-polarised): 14 to 18 s each on 4 vCPUs (AMD EPYC).", "PBEsol+U single point (36 atoms, 96 k-points, spin-polarised): 13 s on 16 vCPUs (AMD EPYC).", "PBEsol+U search for the lowest filling of the orbitals (36 atoms, 8 k-points, spin-polarised, light settings): 10 s on 4 vCPUs (AMD EPYC).", "PBEsol+U relaxation (36 atoms, 24 k-points, spin-polarised, 6 steps): 16 s on 16 vCPUs (AMD EPYC).", "PBEsol+U single point with band energies, 2 runs (36 atoms, 96 k-points, spin-polarised): 29 s (bands at 15 k-points) and 31 s (bands at 59 k-points) on 16 vCPUs (AMD EPYC).", "PBEsol+U DFPT permittivity and Born charges with their ground state (36 atoms, 36 k-points, 144-point k-mesh for the field's response in a reduced basis, spin-polarised): 10 min on 16 vCPUs (AMD EPYC).", "phono3py and FourPhonon, phonon Boltzmann transport with three-phonon scattering and randomly sampled four-phonon processes, after a fit of force constants to given forces (18 atoms, 385 three-phonon q-points): 3.2 min on 16 vCPUs (Intel Xeon).", "Together these used 33 vCPU-hours."]}}